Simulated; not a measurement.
{"formula": "Pt6CdSn", "space_group": "P4/mmm", "property": "Mössbauer parameters", "of": {"nucleus": "119Sn"}, "method": {"name": "r²SCAN", "program": "dft", "known_error": "In our tests its isomer shifts missed 27 measured ones by 0.12 mm/s on average, and its splittings were typically a quarter off, and too large for tin(II)."}, "notes": ["The parameters are for atoms at rest. Velocities are for the γ ray of 23.87 keV. The splitting has the sign of eQVzz, for the excited level's tabulated quadrupole moment Q of −132 mb (Stone, IAEA, INDC(NDS)-0833, 2021).", "The isomer shift is against CaSnO₃ or SnO₂, from the density at the nucleus by a straight line that is fitted to the measured shifts of 27 sites. How well it ranks similar crystals hasn't been tested.", "Spin–orbit coupling is left out, which can move the gradients at and beside Pt and Sn. In our tests it moved some heavy elements' by next to nothing, and Bi's in Bi₂Se₃ by over half."], "caution": "Some of these results are doubtful; see the notes after them.", "structure": {"cell": {"a": 5.661, "c": 4.032}, "sites": [["Pt", "2e", 0, 0.5, 0.5], ["Pt", "4j", 0.2511, 0.2511, 0], ["Cd", "1b", 0, 0, 0.5], ["Sn", "1d", 0.5, 0.5, 0.5]], "relaxed_in": "r²SCAN", "starting_structure": "a guess, made by putting other elements into another crystal's structure, and relaxing or resizing it with learned potentials"}, "values": {"sites": {"Sn": {"isomer_shift_mm_per_s": 1.43, "quadrupole_splitting_mm_per_s": -0.02}}}, "ground_state": {"method": "r²SCAN", "program": "dft", "energy_above_hull_meV_per_atom": 0, "magnetic_order": "none"}, "notes_on_the_results": {"notes": ["At Sn, a coarser mesh of k-points changes the quadrupole splitting by 0.01 mm/s.", "So its gradient, in 10²¹ V/m², isn't given as a value: Vzz = +0.190 along c and η = 0.", "By Löwdin's projections, Sn's valence shell holds 1.47 s and 2.62 p electrons, of which the p orbital along the axis of Vzz holds 0.86 electrons, and the two across it 0.88 each on average. These counts move charge from anions to cations, so they compare only between sites with like neighbours, and to about 0.03 electron. In our tests an imbalance of under 0.2 electron followed the gradient poorly. In a few test crystals an s electron was worth about +3.6 mm/s of shift, and a p electron −0.4."]}, "run_times": {"this_property": ["r²SCAN single point with electric field gradients (8 atoms, 3,000 k-points): 20 s on 16 vCPUs (Intel Xeon).", "r²SCAN single point with electric field gradients (8 atoms, 1,408 k-points): 36 s on 4 vCPUs (Intel Xeon).", "r²SCAN single point (8 atoms, 648 k-points): 19 s on 4 vCPUs (Intel Xeon).", "Together these used 9.0 vCPU-minutes."]}}